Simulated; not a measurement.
{"what": "The least recoil energy that knocks Cl off a surface, as in sputtering and in the ion step of plasma atomic layer etching", "surface": "bare Mo(100), then modified (added Cl: 2 in the cell, or 2.5 per nm²)", "kick": "It's given to the Cl atom, along the outward normal.", "series": "Other records change the material, its ending, the modifier, its coverage, the kicked atoms or the angle.", "method": "Born–Oppenheimer molecular dynamics in plane-wave PAW DFT, with r²SCAN in VASP, a cutoff of 400 eV and no dipole correction. It has a shifted 2×2 mesh, Gaussian smearing of 0.2 eV, whose free energy it follows, and the PAW files Cl and Mo.", "search": "The kicked atoms are given one common velocity, and the rest start still, at 0 K. Velocity Verlet moves them on VASP's forces, with no thermostat and a time step that keeps each move under about 0.1 Å. As bonds stretch, the electrons are solved again from spin-polarised starts, and a lower state is taken. A trial near the threshold then goes back to about where that state became the lower. The energy that it still gains is added to the outward motion of the kicked atoms and their ligands. A trial ends once the leading atom has turned back, or has come clear, with whatever it carries, by 2.5 Å more than the covalent radii's sum and at least 4 Å, or by 0.8 Å less once it's over the whole slab and pulled by under 0.2 eV/Å. One that does neither in 1.6 ps or 700 steps, or that nears the slab's next image, counts as not leaving. One that is clear counts as leaving if it has energy to spare. That is its kinetic energy along the normal, less the binding that remains and the numerical drift of the total energy, of which a hot molecule, or one with atoms that weren't kicked, is charged only its rise's share. The binding comes from the slab and the fragment calculated apart, each neutral and as it stands. Kicks are tried until one that takes it off and one that doesn't lie within 6%. That assumes that a stronger kick never does less, which can fail where the atom runs into others or can take them with it. Where that seemed likely, a weaker kick was tried too.", "limits": "This is one site and one direction, and counts only the first flight. What leaves is taken to be neutral, and the electrons stay in their lowest state that was found. Their total spin is free to change, which a real flight may be too quick for, and would then cost more. There are no vibrations, which would spread the threshold, and no spin–orbit coupling, which would lower it for a heavy open-shell atom. It isn't the ion energy at which sputtering begins, since an ion passes on only part of its energy, and that has to be turned outwards.", "check_against_measurements": "Three thresholds in r²SCAN were checked against electron-beam damage. A threshold's largest part is the energy to free an atom, which was checked by 24 elements' cohesive energies, without zero-point or spin–orbit terms. In r²SCAN those are a mean of 0.36 eV (6%) off, and the differences between elements 0.51 eV (25%), of which 94% have the right sign. The three thresholds meet the marks that were set beforehand, but those differences miss theirs, of 20%, so a comparison between elemental solids is rough. Its bonds to other elements weren't checked.", "slab": "Mo₅₆Cl₂, over 79 Å². The slab was cut from the bulk crystal, with 7 atomic layers. The lowest 2 are held at the bulk's places. The modified layer is the lowest, in r²SCAN+rVV10 in our DFT code, of those that learned potentials proposed after 8,070 trial structures. A plasma leaves a layer that is less ordered, and often thicker. Its lattice is r²SCAN+rVV10's, from our DFT code. Its free atoms were relaxed in r²SCAN in VASP, to a largest force of 0.03 eV/Å.", "threshold_in_r²SCAN": {"eV": 4.82, "between_eV": [4.729, 4.989], "found": "where the spare energy vanishes, by interpolation", "the_Cl_leaves_just_above_it_as": "Cl", "ratio_to_the_frozen_removal_energy": 1.03}, "doubts": ["Some of these results are doubtful; see the notes after them."], "the_kicked_atoms": {"about": "In r²SCAN, before the kick. Bonds are judged by distance, up to 1.25 times the covalent radii's sum, but none is counted between a compound's cations, and only one for an H on a non-metal. Bader's charges scatter by about 0.1 e between like atoms.", "kicked_mass_Da": 35.5, "depth_of_the_Cl_under_the_highest_atom_Å": 0.0, "bonds_to_the_rest_Å": {"Cl–Mo": [2.5, 2.5]}, "Bader_charges_e": {"the_kicked_Cl": -0.61, "mean_of_the_atoms_that_hold_it": {"Mo": 0.22}}}, "frozen_removal_energy": {"about": "The energy to take the kicked atoms far away with every atom frozen, theirs and the slab's, as single points on the r²SCAN structure. The slab and the free atoms are each neutral, and each the lowest that a few starting spins led to. The other methods start from r²SCAN's electronic states, and only rVV10 has long-range dispersion. Nothing relaxes, so it's more than a desorption energy.", "eV": {"r²SCAN": 4.7, "r²SCAN+rVV10": 4.84, "PBEsol": 4.9, "RPBE": 4.24}, "the_methods": "agree that it costs energy", "spread_eV": 0.66, "spread_%_of_r²SCAN's": 14.1, "moments_in_r²SCAN_μB": {"free Cl": 1, "the slab that is left": 0.0}}, "trials_in_r²SCAN": [{"kick_eV": 4.729, "outcome": "Cl comes clear, but would fall back", "after_fs": 92, "steps_calculated": 33, "highest_rise_Å": 2.9, "kinetic_energy_along_the_normal_eV": 0.74, "binding_that_remains_eV": 0.86, "spare_eV": -0.09, "gained_by_changes_of_spin_state_eV": 0.01, "drift_of_the_total_energy_%_of_the_kick": -0.5}, {"kick_eV": 4.989, "outcome": "Cl leaves", "after_fs": 85, "steps_calculated": 33, "highest_rise_Å": 2.91, "kinetic_energy_along_the_normal_eV": 0.98, "binding_that_remains_eV": 0.83, "spare_eV": 0.17, "drift_of_the_total_energy_%_of_the_kick": -0.4}, {"kick_eV": 6.884, "outcome": "Cl leaves", "after_fs": 59, "steps_calculated": 32, "highest_rise_Å": 2.85, "kinetic_energy_along_the_normal_eV": 2.93, "binding_that_remains_eV": 0.86, "spare_eV": 2.09, "drift_of_the_total_energy_%_of_the_kick": -0.3}], "the_slowest_flight_that_left": {"about": "In r²SCAN, after the kick of 4.989 eV. The rise, the kinetic energy and the pull are along the normal, for the centre of mass of the kicked atoms with any ligands that hung on them, less any that have broken away. Their moment is that within the PAW spheres, which hold only part of it.", "columns": ["fs", "rise_Å", "kinetic_energy_eV", "the_cell's_potential_energy_eV", "pull_back_eV_per_Å", "moment_μB"], "rows": [[10.13, 0.51, 4.24, 0.74, 2.13, 0.0], [22.11, 1.05, 3.09, 1.87, 2.05, 0.0], [36.32, 1.58, 2.15, 2.8, 1.51, 0.0], [50.33, 2.02, 1.58, 3.37, 1.06, 0.0], [70.07, 2.55, 1.16, 3.79, 0.6, 0.0]], "hardest_pull_eV_per_Å": 2.26, "at_a_rise_of_Å": 0.6, "as_Cl_comes_clear": {"angle_from_the_normal_deg": 0, "kinetic_energy_of_its_sideways_motion_eV": 0.0, "kinetic_energy_of_the_slab_eV": 0.05, "largest_move_of_an_atom_of_the_slab_Å": 0.07}}, "least_energy_of_a_particle_that_could_give_the_kick": {"about": "By the kinematics of one elastic head-on collision, from the r²SCAN threshold. They hold only for one direct hit from behind the atom, as by an electron that has crossed a thin foil, and aren't thresholds for a plasma's ions.", "an_ion_eV": {"He": 13.2, "Ne": 5.22, "Ar": 4.84, "Kr": 5.77, "Xe": 7.2}, "an_electron_keV": 72.7}, "tests_of_the_method": {"The frozen removal energy in r²SCAN on a shifted 4×4 mesh": {"eV": 4.68, "difference_eV": -0.02, "difference_%": -0.4}}, "structure": {"about": "In Å, with atoms counted from 0.", "cell": [[8.893, 0.0, 0.0], [0.0, 8.893, 0.0], [0.0, 0.0, 25.5]], "symbols": ["Mo", "Mo", "Mo", "Mo", "Mo", "Mo", "Mo", "Mo", "Mo", "Mo", "Mo", "Mo", "Mo", "Mo", "Mo", "Mo", "Mo", "Mo", "Mo", "Mo", "Mo", "Mo", "Mo", "Mo", "Mo", "Mo", "Mo", "Mo", "Mo", "Mo", "Mo", "Mo", "Mo", "Mo", "Mo", "Mo", "Cl", "Mo", "Mo", "Mo", "Mo", "Mo", "Mo", "Mo", "Mo", "Mo", "Mo", "Mo", "Mo", "Mo", "Mo", "Mo", "Mo", "Mo", "Mo", "Mo", "Mo", "Cl"], "positions": [[0.0, 2.223, 2.0], [2.223, 4.446, 2.0], [0.0, 6.67, 2.0], [2.223, 0.0, 2.0], [4.446, 2.223, 2.0], [6.67, 4.446, 2.0], [4.446, 6.67, 2.0], [6.67, 0.0, 2.0], [0.0, 0.0, 3.572], [2.223, 2.223, 3.572], [0.0, 4.446, 3.572], [2.223, 6.67, 3.572], [4.446, 0.0, 3.572], [6.67, 2.223, 3.572], [4.446, 4.446, 3.572], [6.67, 6.67, 3.572], [0.0, 6.666, 5.111], [2.224, 0.007, 5.122], [-0.001, 2.216, 5.122], [2.223, 4.449, 5.111], [0.0, 4.45, 6.704], [2.223, 6.666, 6.704], [0.0, 0.0, 6.697], [2.223, 2.223, 6.698], [0.0, 2.224, 8.263], [2.225, 4.445, 8.248], [-0.002, 6.67, 8.248], [2.223, -0.001, 8.263], [-0.005, -0.035, 9.849], [2.228, 2.258, 9.849], [0.003, 4.456, 9.84], [2.22, 6.66, 9.84], [0.08, 6.387, 11.355], [2.211, 0.289, 11.271], [0.012, 1.934, 11.271], [2.143, 4.729, 11.355], [1.112, 5.56, 13.471], [4.447, 6.666, 5.111], [6.671, 0.007, 5.122], [4.445, 2.216, 5.122], [6.669, 4.449, 5.111], [4.446, 4.45, 6.704], [6.669, 6.666, 6.704], [4.446, 0.0, 6.697], [6.67, 2.223, 6.698], [4.446, 2.224, 8.263], [6.672, 4.445, 8.248], [4.444, 6.671, 8.248], [6.67, 0.0, 8.263], [4.442, -0.035, 9.849], [6.674, 2.258, 9.849], [4.449, 4.456, 9.84], [6.666, 6.66, 9.84], [4.526, 6.387, 11.355], [6.657, 0.289, 11.271], [4.458, 1.934, 11.271], [6.589, 4.729, 11.355], [5.559, 5.561, 13.471]], "held_atoms": [0, 1, 2, 3, 4, 5, 6, 7, 8, 9, 10, 11, 12, 13, 14, 15], "kicked_atoms": [36], "direction_of_the_kick": [0, 0, 1], "moves_of_over_0.2_Å_by_the_end_of_the_trial_at_4.989_eV": {"Cl 36": [0.0, 0.0, 2.91]}}, "notes_on_the_results": {"doubts": ["At 4.729 eV much binding remained where the trajectory stopped, 0.86 eV (18% of the kick). That usually means that the fragment still shares charge with the slab, which r²SCAN exaggerates. Any further loss to the slab is neglected.", "At 4.989 eV much binding remained where the trajectory stopped, 0.83 eV (17% of the kick). That usually means that the fragment still shares charge with the slab, which r²SCAN exaggerates. Any further loss to the slab is neglected."]}, "run_times": ["r²SCAN relaxation in VASP (58 atoms): 2,033 s on 32 vCPUs (AMD EPYC).", "single point in VASP (r²SCAN), 7 runs (57 to 58 atoms): 364 to 1,104 s each on 32 vCPUs (AMD EPYC, Intel Xeon).", "single points of a free atom or molecule in VASP, in several spin states (r²SCAN) (1 atoms): 31 s on 16 vCPUs (AMD EPYC).", "a leg of a r²SCAN trajectory in VASP, 4 runs (58 atoms): 807 to 5,047 s each on 32 vCPUs (AMD EPYC, Intel Xeon).", "single points in VASP (r²SCAN, r²SCAN+rVV10, PBEsol, RPBE), 2 runs (57 to 58 atoms): 411 to 562 s each on 32 vCPUs (Intel Xeon).", "single points of a free atom or molecule in VASP, in several spin states (r²SCAN, r²SCAN+rVV10, PBEsol, RPBE) (1 atoms): 41 s on 16 vCPUs (AMD EPYC).", "r²SCAN single point in VASP, with Bader's charges by critic2 (58 atoms): 278 s on 32 vCPUs (AMD EPYC)."]}